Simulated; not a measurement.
{"reaction": "Se(nPr)Cl → SeCl + nPr", "what": "Loss of nPr from chloro(propyl)selenium as a radical, in the gas", "ligands": {"nPr": "propyl"}, "about": "Each species is calculated as one uncharged molecule in vacuum, in its lowest form found, whatever its form in a real solid, liquid or vapour. Molecules are chosen to fill series, and some have never been made.", "series": ["Loss of nPr from M(nPr)Cl as a radical, in the gas", "Loss of X from SeClX as a radical, in the gas", "Loss of nPr from Se(nPr)Z as a radical, in the gas"], "method": {"program": "The DFT code, in Gaussian basis sets, with all electrons and scalar relativity (X2C).", "structures": "Shapes, conformers and spins were searched with the learned potential OrbMol-v2. The lowest few of each spin were then relaxed in PBE0-D3(BJ), which also gave the harmonic vibrations. That used x2c-TZVPPall on C and H, and the energies' basis on other atoms.", "energies": "Single points on those structures, each with a search for lower electronic states, in x2c-TZVPPall (quadruple zeta from K on) with added diffuse functions, and with no counterpoise correction. Open shells are unrestricted, and so is a singlet where that lowers it. Each species has the spin that is lowest in ωB97M-V, which is the main method. ωB97M(2) is a double hybrid.", "CCSD(T)": "On restricted Hartree–Fock orbitals, in x2c-TZVPPall, plus MP2's change on going to x2c-QZVPPall with added diffuse functions. Hf to Hg instead have cc-pwCVTZ-PP and cc-pwCVQZ-PP, with core potentials. The valence is correlated, with any shells just under it, and the rest is frozen. It isn't extrapolated to a complete basis.", "thermal_terms": "An ideal gas at 1 bar, of rigid rotors with PBE0-D3(BJ)'s unscaled harmonic vibrations. The entropy of modes under about 100 cm⁻¹ is damped by Grimme's formula. Only one conformer counts, so entropies and free energies of floppy molecules are rough. All the methods share these terms, and the spin–orbit shift.", "charges_and_bond_orders": "Intrinsic charges and spin populations come from the DFT code's own form of intrinsic atomic orbitals, and bond orders are Wiberg–Mayer indices in similar orbitals.", "spin_orbit_coupling": "Only degenerate radicals' first-order lowering is counted, from their PBE0 orbitals, or for a free atom from the DFT code's built-in PBE atom."}, "check_against_measurements": "On 36 measured main-group bond enthalpies (nearly all to H, halogens or alkyls, and none of them to Ga or In), ωB97M-V is off by a mean of 10 kJ/mol (3.1%), and passes the marks that were set beforehand. Its changes between like molecules are 18% off, and 40 of the 40 clear ones have the right sign. The other methods' mean errors are PBE0-D3(BJ) 4.7% on 39, r²SCAN-D4 5.4% on 39, ωB97M(2) 3.3%, CCSD(T) 3.3% on 38. Cases that the two ωB97M functionals were probably fitted to don't count for those.", "check_of_the_search": "Of 139 random reactions that were searched again, with 2.5 times the effort and other random starts, 0 of 263 species and 2 of 32 saddles came out over 4 kJ/mol lower. The largest fall in a barrier was 41 kJ/mol (13%). The reaction enthalpies moved by a mean of 0.1 kJ/mol (0.04%). That leaves out 1 whose repeat hadn't ended.", "products_less_reactants": {"enthalpy_at_298_K_kJ_per_mol": {"ωB97M-V": 255.9, "PBE0-D3(BJ)": 253.9, "r²SCAN-D4": 238.0, "ωB97M(2)": 266.2, "CCSD(T)": 261.9}, "agreement": "The 5 values agree on its sign. They span 28 kJ/mol, or 11% of ωB97M-V's.", "its_parts_kJ_per_mol": {"ωB97M-V electronic energy": 279.4, "spin–orbit shift": -10.5, "PBE0-D3(BJ) zero-point energy": -16.7, "heating to 298 K": 3.7}, "PBE0-D3(BJ)_entropy_at_298_K_J_per_mol_K": 170, "ωB97M-V_Gibbs_energy_at_1_bar_kJ_per_mol": {"298 K": 205, "500 K": 170, "700 K": 135}, "D3(BJ)_dispersion's_part_of_PBE0's_value_kJ_per_mol": 11.6}, "the_broken_bond_in_PBE0-D3(BJ)": {"ligand": "nPr", "distances_Å": {"Se–C": 1.946}, "bond_order": 0.99, "relaxed_force_constant_N_per_m": 236, "ligand's_intrinsic_charge_e": -0.01, "ligand's_Bader_charge_e": 0.0, "electronic_energy_to_part_the_unrelaxed_fragments_kJ_per_mol": 305, "their_relaxation_afterwards_kJ_per_mol": {"the rest": -2, "the ligand": -26}}, "ceilings_on_the_rate": {"method": "A rough ceiling, as no path was searched: the equilibrium constant, times the rate at which the two products would rejoin if every collision of hard spheres 5 Å across did so, and at most kT/h. A barrier to rejoining, a change of spin or the need to line up makes the real rate lower, perhaps by powers of ten. It's the forward rate alone, in the high-pressure limit, so a small molecule at a reactor's pressure can be far slower, and a surface far faster. The rates aren't checked against measurements, and an error of 10 kJ/mol changes one 8-fold at 300 °C. The methods share their entropies, whose error can be tenfold too, and isn't in the spread.", "200 °C": {"log10_of_the_rate_per_s": {"ωB97M-V": -9.5, "PBE0-D3(BJ)": -9.2, "r²SCAN-D4": -7.5, "ωB97M(2)": -10.6, "CCSD(T)": -10.1}, "spread_across_methods_in_powers_of_ten": 3.1, "in_ωB97M-V": {"set_by": "the products' parting", "ΔH_kJ_per_mol": 256, "log10_of_the_prefactor_of_exp(−ΔH/RT)_per_s": 18.8}}, "300 °C": {"log10_of_the_rate_per_s": {"ωB97M-V": -4.5, "PBE0-D3(BJ)": -4.3, "r²SCAN-D4": -2.9, "ωB97M(2)": -5.5, "CCSD(T)": -5.1}, "spread_across_methods_in_powers_of_ten": 2.6, "in_ωB97M-V": {"set_by": "the products' parting", "ΔH_kJ_per_mol": 256, "log10_of_the_prefactor_of_exp(−ΔH/RT)_per_s": 18.8}}, "400 °C": {"log10_of_the_rate_per_s": {"ωB97M-V": -1.1, "PBE0-D3(BJ)": -0.9, "r²SCAN-D4": 0.3, "ωB97M(2)": -1.9, "CCSD(T)": -1.5}, "spread_across_methods_in_powers_of_ten": 2.2, "in_ωB97M-V": {"set_by": "the products' parting", "ΔH_kJ_per_mol": 256, "log10_of_the_prefactor_of_exp(−ΔH/RT)_per_s": 18.8}}}, "species": [{"species": "Se(nPr)Cl", "name": "chloro(propyl)selenium", "formula": "C3H7ClSe", "spin": "singlet", "starts_relaxed": {"by the learned potential": 32, "by DFT, until clearly higher": 3}, "in_PBE0-D3(BJ)": {"bonds_to_the_centre": [{"ligand": "nPr", "count": 1, "distances_Å": {"Se–C": 1.946}, "bond_order": 0.99, "relaxed_force_constant_N_per_m": 236, "ligand's_intrinsic_charge_e": -0.01}, {"ligand": "Cl", "count": 1, "distances_Å": {"Se–Cl": 2.165}, "bond_order": 0.93, "relaxed_force_constant_N_per_m": 254, "ligand's_intrinsic_charge_e": -0.24}], "angles_degrees": {"C–Se–Cl": [98]}, "centre's_charge_e": {"intrinsic": 0.25, "Bader": 0.38}, "dipole_moment_D": 2.41, "highest_filled_level_eV": -6.47, "orbital_gap_eV": 4.59, "zero_point_energy_kJ_per_mol": 251.0, "entropy_at_298_K_J_per_mol_K": 363, "strongest_harmonic_infrared_bands_[cm⁻¹,km/mol]": [[421, 18], [1311, 15], [3043, 47], [3120, 26], [3132, 26]], "atoms_Å": "Se 0.000 0.000 0.000; C 2.013 1.864 2.054; C 2.421 1.523 0.633; C 1.932 0.169 0.162; H 2.397 2.841 2.348; H 2.399 1.127 2.763; H 0.926 1.886 2.154; H 3.514 1.522 0.551; H 2.065 2.289 -0.060; H 2.172 -0.623 0.880; H 2.353 -0.114 -0.802; Cl -0.279 1.378 -1.647"}}, {"species": "SeCl", "name": "selenium monochloride", "formula": "ClSe", "spin": "doublet", "⟨S²⟩_in_ωB97M-V": 0.753, "starts_relaxed": {"by the learned potential": 8, "by DFT, until clearly higher": 1}, "in_PBE0-D3(BJ)": {"bonds_to_the_centre": [{"ligand": "Cl", "count": 1, "distances_Å": {"Se–Cl": 2.117}, "bond_order": 1.16, "relaxed_force_constant_N_per_m": 298, "ligand's_intrinsic_charge_e": -0.13}], "centre's_charge_e": {"intrinsic": 0.13, "Bader": 0.3}, "centre's_intrinsic_spin_population": 0.89, "dipole_moment_D": 0.67, "highest_filled_level_eV": -6.81, "orbital_gap_eV": 2.36, "zero_point_energy_kJ_per_mol": 2.7, "entropy_at_298_K_J_per_mol_K": 245, "strongest_harmonic_infrared_bands_[cm⁻¹,km/mol]": [[455, 21]], "atoms_Å": "Se 0.000 0.000 0.000; Cl -0.009 -1.930 0.871"}}, {"species": "nPr", "name": "propyl radical", "formula": "C3H7", "smiles": "[CH2]CC", "spin": "doublet", "⟨S²⟩_in_ωB97M-V": 0.753}], "run_times": ["search over shapes, conformers and spins, with the learned potential OrbMol-v2, 3 runs (2 to 12 atoms): 10 to 61 s each on 4 vCPUs (AMD EPYC).", "PBE0-D3(BJ) relaxations and vibrations, in the DFT code, 3 runs (2 to 12 atoms): 15 to 183 s each on 4 vCPUs (AMD EPYC).", "single points in four functionals, with PBE0's charges and bond orders, in the DFT code, 3 runs (2 to 12 atoms): 35 to 146 s each on 4 vCPUs (AMD EPYC).", "CCSD(T) in a triple-zeta basis, and MP2 in a quadruple-zeta one, in the DFT code (12 atoms): 51 s on 16 vCPUs (AMD EPYC).", "CCSD(T) in a triple-zeta basis, and MP2 in a quadruple-zeta one, in the DFT code (2 atoms): 16 s on 4 vCPUs (AMD EPYC).", "CCSD(T) in a triple-zeta basis, and MP2 in a quadruple-zeta one, in the DFT code (10 atoms): 22 s on 8 vCPUs (AMD EPYC).", "PBE0-D3(BJ) single points of the two unrelaxed fragments, in the DFT code (2 atoms): 7 s on 4 vCPUs (AMD EPYC)."]}